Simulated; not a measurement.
{"formula": "Ba3Pd4Zn2In2", "space_group": "P-3m1", "property": "electric field gradients and quadrupole couplings", "method": {"name": "r²SCAN", "program": "our DFT code", "known_error": "In our tests on 74 crystals, 83 quadrupole couplings of various elements lay typically 10% from the measured ones, and within 25% four times in five, though small ones can be far off."}, "notes": ["The gradients are for atoms at rest. Vzz is the tensor's principal value of largest size. A coupling is the size of eQVzz/h, for the isotope's tabulated quadrupole moment Q (Stone, IAEA, INDC(NDS)-0833, 2021). A site's number counts its element's sites in the structure's order.", "Spin–orbit coupling is left out, which can move the gradients at and beside In. In our tests it moved some heavy elements' by next to nothing, and Bi's in Bi₂Se₃ by over half."], "caution": "Some of these results are doubtful; see the notes after them.", "values": {"sites": {"Ba1": {"Vzz_1e21_V_per_m2": -4.77, "asymmetry": 0.0, "isotope": "137Ba", "quadrupole_coupling_size_MHz": 27.2, "highest_NQR_line_MHz": 13.6}, "Ba2": {"Vzz_1e21_V_per_m2": -6.65, "asymmetry": 0.0, "isotope": "137Ba", "quadrupole_coupling_size_MHz": 37.9, "highest_NQR_line_MHz": 19.0}, "Pd1": {"Vzz_1e21_V_per_m2": 5.22, "asymmetry": 0.0, "isotope": "105Pd", "quadrupole_coupling_size_MHz": 83.2, "highest_NQR_line_MHz": 25.0}, "Pd2": {"Vzz_1e21_V_per_m2": 5.82, "asymmetry": 0.0, "isotope": "105Pd", "quadrupole_coupling_size_MHz": 92.9, "highest_NQR_line_MHz": 27.9}, "Zn": {"Vzz_1e21_V_per_m2": 7.27, "asymmetry": 0.0, "isotope": "67Zn", "quadrupole_coupling_size_MHz": 21.5, "highest_NQR_line_MHz": 6.44}, "In": {"Vzz_1e21_V_per_m2": 1.53, "asymmetry": 0.0, "Vzz_axis": "along c (towards a neighbouring Pd)", "isotope": "115In", "quadrupole_coupling_size_MHz": 28.5, "highest_NQR_line_MHz": 4.75}}}, "structure": {"cell": {"a": 4.529, "c": 16.588}, "sites": [["Ba", "1a", 0, 0, 0], ["Ba", "2c", 0, 0, 0.2752], ["Pd", "2d", "1/3", "2/3", 0.135], ["Pd", "2d", "1/3", "2/3", 0.6024], ["Zn", "2d", "1/3", "2/3", 0.8624], ["In", "2d", "1/3", "2/3", 0.4388]], "relaxed_in": "r²SCAN", "starting_structure": "a calculated one from the Alexandria database"}, "ground_state": {"method": "r²SCAN", "program": "our DFT code", "energy_above_hull_meV_per_atom": 118, "magnetic_order": "none"}, "notes_on_the_results": {"notes": ["By Löwdin's projections, In's p orbital along the axis of Vzz holds 0.63 electrons, and the two across it 0.61 each on average. These counts move charge from anions to cations, so they compare only between sites with like neighbours, and to about 0.03 electron. In our tests an imbalance of under 0.2 electron followed the gradient poorly.", "The gradient at Pd1 and Pd2 is what is left of large parts that cancel. In our repeats of gradients over 0.3 × 10²¹ V/m² that passed our other checks, our DFT code's and VASP's sizes differed by over a quarter at 3 of 36 sites of Pd and 12 of 55 of Pt.", "At Ba1, Ba2, Pd1, Pd2 and Zn, a coarser mesh of k-points may change the gradient by up to a quarter, or by 0.04 × 10²¹ V/m² where it is small."]}, "run_times": {"this_property": ["Our DFT code, r²SCAN single point with electric field gradients (11 atoms, 784 k-points): 25 s on 16 vCPUs (Intel Xeon).", "Our DFT code, r²SCAN single point with electric field gradients (11 atoms, 363 k-points): 32 s on 4 vCPUs (Intel Xeon).", "Our DFT code, r²SCAN single point (11 atoms, 363 k-points): 48 s on 4 vCPUs (Intel Xeon).", "Together these used 12 vCPU-minutes."]}}